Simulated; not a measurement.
{"material": "amorphous Ta₂O₅", "defect": "interstitial C", "method": "These results are calculated by density functional theory, in the hybrid HSE06 unless a key names another functional. The film is modelled by 6 periodic cells, with no surface, which were chosen from 8 for a low energy and a wide gap. First the learned potential PET-MAD-S 1.6 quenched them from the melt at about 70 K/ps, with springs to keep hot anions from pairing. r²SCAN then aged each by keeping whichever of over 100 local disturbances lowered it, and r²SCAN+rVV10 relaxed it to zero stress. Plain r²SCAN then relaxed its atoms once more. Each site is a random hollow of a cell. The film only relaxes about the defect, and isn't melted or annealed with it, so an impurity that was there during growth may be bonded otherwise. The search can move the defect by a bond or more, and to another place at each charge. Our plane-wave PAW DFT code relaxed each charge at fixed volume and spin, first in r²SCAN (500 eV) from distorted starts and from the neighbouring charges' structures, and then in HSE06 (450 eV) from the best of those, at Γ. Spin–orbit coupling and zero-point motion are left out. Charged cells have Kumagai and Oba's correction, and vertical levels that of Gake et al., both in our own code, with the film's dielectric constants from perturbation theory in r²SCAN, at Γ in one to three of its cells.", "known_error": "In our tests, mostly on vacancies, H and main-group guests in oxides and nitrides, a site's thermodynamic level in HSE06 moved by 0.05 eV in VASP at the same structures (root mean square), by 0.2 in a cell four times as large, and by 0.2 with 60% more starts, which moved a mean of six sites by 0.1. Most hardly moved, and a few by 1 eV or more. Those starts moved HSE06's vertical levels by 0.4 eV, and formation energies in both HSE06 and r²SCAN by 0.2, apart from two sites in Si₃N₄. Where we compared them, HSE06's gaps of such cells lay from about 1.5 eV under measured ones (SiO₂ and AlN) to about 1 over (Nb₂O₅), so whether a level near an edge is in a real film's gap isn't settled.", "check_against_measurements": "In HSE06, eleven vertical levels in amorphous oxides were 0.9 eV from measured absorption, photoemission and detrapping energies (root mean square), which misses our bar of 0.6, though an absorption also has the attraction that these leave out. The error in a change was 1.2 eV, against 2.1 for predicting none. HSE06's thermodynamic levels in two silicate glasses failed against redox potentials in melts: under 80% of pairs were in order, and changes were worse than predicting none. A melt compensates each charge and these cells don't, and the errors follow the defect's charge, by about 1 eV for each unit.", "definitions": "A level is the Fermi level at which two relaxed charges are equal in energy, whatever barrier lies between them. A vertical level keeps the atoms of its first charge, and has no attraction between electron and hole. Each method's edges are its own highest filled and lowest empty levels of the same cell with nothing added. They can be tail states, and they and the film's own traps can lie on the miscoordinated atoms that a fast quench leaves. U is the level at which a charge gains an electron less that at which it loses one. It is given only at sites where every carrier is on or beside the defect, and the spin on the C changes in both steps with no bond between anions made or broken, so its mean needn't be the difference of the mean levels. A carrier counts as spread if under about half of it lies in a sphere of 15 atoms' volume. So small a cell can't hold a shallow, hydrogen-like state. A state with no unpaired electron is spin-restricted. Each method has its own state of each charge, which is the lowest that it found, except that one with a spread carrier has to be 0.7 eV lower to count, and one with a carrier trapped elsewhere 0.5 eV. Charges that weren't tried can be lower, as the film itself can trap further carriers. A bond is any contact within 0.45 Å of the covalent radii's sum that no third atom bridges at over 80°. Formation energies have the Fermi level at the method's own valence edge, and exchange atoms with graphite. They leave out what the glass itself gained, where undoing the defect shows a gain. If the C held all the change, its formal valence would be the charge. An atom's spin or share is that in its Voronoi cell.", "charges_tried": ["+4", "+3", "+2", "+1", "0", "−1", "−2", "−3", "−4"], "site": "5 of 6", "place_angstrom": [2.11, 3.99, 3.65], "the_host_cells_atoms_by_number_of_bonds_in_r2scan": {"O": {"2": 46, "3": 28, "4": 1}, "Ta": {"5": 4, "6": 22, "7": 4}}, "structure_before_relaxing_made_from_the_r2scan_host": {"lattice_angstrom": [[11.188, -0.169, 0.145], [-0.169, 11.082, -0.002], [0.145, -0.003, 11.201]], "positions_angstrom": {"O1": [6.1, 0.51, 3.44], "O2": [3.11, 2.19, 7.35], "O3": [4.38, 4.87, 0.02], "O4": [6.13, 5.09, 5.58], "O5": [0.82, 10.47, 2.0], "O6": [4.6, 9.61, 4.82], "O7": [9.09, 10.78, 1.97], "O8": [0.57, 0.98, 8.39], "O9": [0.73, 4.13, 7.54], "O10": [9.71, 7.68, 3.4], "O11": [3.5, 2.63, 1.59], "O12": [9.59, 8.35, 9.29], "O13": [4.01, 9.97, 1.25], "O14": [8.76, 10.92, 9.41], "O15": [4.6, 9.09, 10.07], "O16": [3.33, 5.51, 2.93], "O17": [3.1, 0.1, 9.02], "O18": [5.71, 1.5, 1.23], "O19": [4.59, 2.23, 10.13], "O20": [6.05, 4.83, 8.09], "O21": [6.39, 0.8, 9.21], "O22": [9.71, 0.14, 6.88], "O23": [9.81, 6.3, 5.38], "O24": [10.11, 3.0, 6.06], "O25": [3.86, 6.84, 5.2], "O26": [0.37, 4.98, 4.87], "O27": [10.15, 3.55, 3.37], "O28": [6.95, 10.17, 12.5], "O29": [2.79, 3.98, 9.33], "O30": [-0.03, 6.55, 7.56], "O31": [8.14, 2.35, 8.05], "O32": [9.14, 8.61, 0.85], "O33": [0.93, 9.66, 8.52], "O34": [7.57, 3.11, 5.21], "O35": [7.09, 9.66, 7.77], "O36": [0.01, 6.6, 10.35], "O37": [0.49, 1.55, 3.14], "O38": [0.89, 6.17, 2.88], "O39": [8.79, 1.08, 3.94], "O40": [1.52, 7.44, 5.15], "O41": [5.89, 5.18, 2.36], "O42": [2.36, 9.25, 3.44], "O43": [8.45, 7.59, 7.0], "O44": [1.82, 1.86, 10.88], "O45": [2.09, 7.64, 9.39], "O46": [1.74, 10.23, 5.74], "O47": [2.69, 7.3, 1.06], "O48": [7.92, 6.28, 9.79], "O49": [4.79, 10.83, 7.16], "O50": [7.19, 0.45, 6.14], "O51": [6.9, 3.79, 10.48], "O52": [0.43, 8.21, 1.3], "O53": [1.65, 4.66, 0.56], "O54": [2.71, 4.32, 5.5], "O55": [5.72, 6.98, 11.16], "O56": [10.16, 5.57, 1.59], "O57": [7.99, 1.14, 0.3], "O58": [3.09, 0.8, 3.71], "O59": [7.5, 2.82, 2.52], "O60": [0.53, 1.07, 5.44], "O61": [8.24, 5.35, 3.58], "O62": [7.25, 9.03, 10.39], "O63": [5.06, 3.07, 3.88], "O64": [3.33, 8.65, 7.23], "O65": [7.87, 9.23, 5.02], "O66": [10.68, -0.37, -0.19], "O67": [5.18, 7.85, 2.11], "O68": [5.91, 7.12, 8.54], "O69": [3.61, 5.64, 7.52], "O70": [5.64, 2.48, 7.24], "O71": [10.62, 9.77, 4.23], "O72": [2.04, 9.85, 10.88], "O73": [10.64, 8.9, 6.71], "O74": [8.71, 4.79, 7.34], "O75": [5.92, 7.94, 6.22], "Ta76": [8.67, 10.23, 11.2], "Ta77": [4.54, 1.67, 2.87], "Ta78": [6.48, 2.0, 10.72], "Ta79": [6.83, 4.14, 3.71], "Ta80": [2.9, 3.38, -0.1], "Ta81": [3.0, 8.69, 5.35], "Ta82": [2.57, 3.99, 7.44], "Ta83": [1.21, 0.3, 10.06], "Ta84": [7.77, 7.99, 8.67], "Ta85": [10.18, 5.46, 3.55], "Ta86": [0.65, 6.26, 0.85], "Ta87": [8.11, 0.46, 7.83], "Ta88": [3.06, 9.19, 9.05], "Ta89": [5.53, 8.94, 0.55], "Ta90": [11.35, 10.69, 7.07], "Ta91": [5.21, 6.3, 6.72], "Ta92": [6.24, 5.57, 9.9], "Ta93": [4.51, 6.12, 1.58], "Ta94": [7.18, 3.6, 6.96], "Ta95": [10.26, 9.18, 2.29], "Ta96": [4.57, 1.22, 8.19], "Ta97": [10.3, 2.02, 4.45], "Ta98": [7.61, 0.88, 2.38], "Ta99": [10.47, 4.8, 6.7], "Ta100": [0.14, 7.77, 8.89], "Ta101": [9.44, 8.26, 5.37], "Ta102": [1.36, 0.01, 3.9], "Ta103": [2.2, 5.79, 4.43], "Ta104": [6.16, 9.85, 5.91], "Ta105": [2.3, 9.15, 1.49], "C106": [2.11, 3.99, 3.65]}}, "gap_in_hse06_ev": 4.89, "gap_in_r2scan_ev": 3.77, "levels": [{"charges": "+4/+3", "above_valence_edge_in_hse06_ev": 4.43, "below_conduction_edge_in_hse06_ev": 0.46, "above_valence_edge_in_r2scan_ev": 3.48}, {"charges": "+3/+2", "above_valence_edge_in_hse06_ev": 1.39, "below_conduction_edge_in_hse06_ev": 3.5, "above_valence_edge_in_r2scan_ev": 0.74}, {"charges": "+2/+1", "above_valence_edge_in_hse06_ev": 4.04, "below_conduction_edge_in_hse06_ev": 0.85, "above_valence_edge_in_r2scan_ev": 3.16}, {"charges": "+1/0", "above_valence_edge_in_hse06_ev": 4.14, "below_conduction_edge_in_hse06_ev": 0.75, "above_valence_edge_in_r2scan_ev": 3.29, "notes_on_hse06": ["Here neither charge is the lowest anywhere in the gap."]}, {"charges": "0/−1", "above_valence_edge_in_hse06_ev": 3.88, "below_conduction_edge_in_hse06_ev": 1.01, "above_valence_edge_in_r2scan_ev": 2.99, "notes_on_hse06": ["Here neither charge is the lowest anywhere in the gap."]}, {"charges": "−1/−2", "above_valence_edge_in_hse06_ev": 3.56, "below_conduction_edge_in_hse06_ev": 1.32, "above_valence_edge_in_r2scan_ev": 2.86}, {"charges": "−2/−3", "above_valence_edge_in_hse06_ev": 4.73, "below_conduction_edge_in_hse06_ev": 0.16, "above_valence_edge_in_r2scan_ev": 3.7}, {"charges": "−3/−4", "above_valence_edge_in_hse06_ev": 3.29, "below_conduction_edge_in_hse06_ev": 1.6, "above_valence_edge_in_r2scan_ev": 2.53}, {"charges": "+4/+2", "above_valence_edge_in_hse06_ev": 2.91, "below_conduction_edge_in_hse06_ev": 1.98, "above_valence_edge_in_r2scan_ev": 2.11}, {"charges": "+1/−1", "above_valence_edge_in_hse06_ev": 4.01, "below_conduction_edge_in_hse06_ev": 0.88, "above_valence_edge_in_r2scan_ev": 3.14, "notes_on_hse06": ["Here neither charge is the lowest anywhere in the gap."]}, {"charges": "0/−2", "above_valence_edge_in_hse06_ev": 3.72, "below_conduction_edge_in_hse06_ev": 1.17, "above_valence_edge_in_r2scan_ev": 2.93}, {"charges": "−2/−4", "above_valence_edge_in_hse06_ev": 4.01, "below_conduction_edge_in_hse06_ev": 0.88, "above_valence_edge_in_r2scan_ev": 3.11}, {"charges": "+2/−2", "above_valence_edge_in_hse06_ev": 3.9, "below_conduction_edge_in_hse06_ev": 0.98, "above_valence_edge_in_r2scan_ev": 3.07}], "vertical_levels": [{"from_charge": "+3", "to_charge": "+4", "above_valence_edge_in_hse06_ev": -0.56, "below_conduction_edge_in_hse06_ev": 5.45, "notes_on_hse06": ["Here it lies within the valence band."]}, {"from_charge": "+3", "to_charge": "+2", "above_valence_edge_in_hse06_ev": 3.17, "below_conduction_edge_in_hse06_ev": 1.72}, {"from_charge": "+2", "to_charge": "+3", "above_valence_edge_in_hse06_ev": -0.04, "below_conduction_edge_in_hse06_ev": 4.93, "notes_on_hse06": ["Here it lies within the valence band."]}, {"from_charge": "+1", "to_charge": "+2", "above_valence_edge_in_hse06_ev": 2.65, "below_conduction_edge_in_hse06_ev": 2.24}, {"from_charge": "0", "to_charge": "+1", "above_valence_edge_in_hse06_ev": 2.61, "below_conduction_edge_in_hse06_ev": 2.28}, {"from_charge": "−1", "to_charge": "0", "above_valence_edge_in_hse06_ev": 2.73, "below_conduction_edge_in_hse06_ev": 2.16}, {"from_charge": "−1", "to_charge": "−2", "above_valence_edge_in_hse06_ev": 4.79, "below_conduction_edge_in_hse06_ev": 0.1}, {"from_charge": "−2", "to_charge": "−1", "above_valence_edge_in_hse06_ev": 1.92, "below_conduction_edge_in_hse06_ev": 2.97}, {"from_charge": "−3", "to_charge": "−2", "above_valence_edge_in_hse06_ev": 1.7, "below_conduction_edge_in_hse06_ev": 3.19}, {"from_charge": "−3", "to_charge": "−4", "above_valence_edge_in_hse06_ev": 4.34, "below_conduction_edge_in_hse06_ev": 0.54}, {"from_charge": "−4", "to_charge": "−3", "above_valence_edge_in_hse06_ev": 2.3, "below_conduction_edge_in_hse06_ev": 2.59}], "u_by_charge_in_hse06_ev": {"+3": -3.04, "+2": 2.65, "+1": 0.1, "0": -0.26, "−1": -0.32, "−2": 1.16, "−3": -1.44}, "states_in_hse06": [{"charge": "+4", "unpaired_electrons": 0, "lowest_of_the_charges_tried_at_fermi_levels": "below 2.91 eV", "formation_energy_in_r2scan_ev": -6.88, "correction_included_in_hse06_ev": 0.96, "bonds_of_the_added_C": "O at 1.24, O at 1.25, O at 1.34 Å", "unpaired_electrons_tried_in_either_method": [0], "starts": {"HSE06": 1, "r²SCAN": 12}, "largest_force_ev_per_angstrom": 0.041, "relaxed_positions_of_atoms_that_moved_over_0.15_angstrom": {"O1": [6.01, 0.36, 3.08], "O2": [2.76, 2.23, 7.82], "O3": [4.44, 4.99, -0.06], "O4": [5.8, 5.02, 5.65], "O6": [4.96, 9.74, 4.91], "O9": [0.33, 3.93, 8.02], "O10": [9.73, 7.57, 3.51], "O11": [3.62, 2.87, 1.46], "O12": [9.66, 8.51, 9.46], "O13": [4.03, 9.83, 1.16], "O14": [8.42, 11.06, 9.66], "O16": [2.94, 4.66, 4.02], "O17": [3.2, 0.14, 9.51], "O18": [5.31, 1.2, 0.81], "O19": [4.51, 2.46, 9.95], "O20": [5.71, 4.78, 8.09], "O21": [6.14, 0.72, 9.14], "O22": [9.65, 0.16, 7.1], "O23": [9.91, 5.9, 5.32], "O25": [3.32, 7.28, 4.72], "O26": [1.03, 5.01, 5.95], "O27": [10.19, 3.72, 3.49], "O28": [7.09, 10.26, 12.16], "O29": [2.69, 4.36, 9.27], "O30": [-0.23, 6.54, 7.79], "O31": [7.86, 2.25, 7.97], "O32": [9.31, 8.38, 0.98], "O33": [1.15, 9.83, 8.52], "O34": [7.36, 3.17, 5.18], "O35": [7.18, 9.4, 7.74], "O36": [0.38, 6.95, 10.51], "O38": [0.73, 5.96, 3.09], "O39": [8.74, 1.3, 3.71], "O40": [0.71, 7.69, 5.21], "O41": [5.2, 5.32, 2.76], "O42": [2.46, 9.47, 3.51], "O43": [8.73, 7.44, 7.02], "O45": [2.22, 7.7, 8.91], "O46": [1.84, 10.41, 5.75], "O47": [2.77, 7.21, 1.36], "O48": [7.93, 6.14, 9.71], "O49": [3.96, 10.64, 7.38], "O50": [6.99, 0.19, 6.24], "O51": [6.81, 3.75, 10.36], "O52": [0.56, 8.13, 1.7], "O53": [1.74, 4.76, 0.62], "O54": [2.91, 3.15, 5.64], "O57": [7.83, 1.73, 0.59], "O58": [3.12, 0.9, 3.42], "O59": [6.45, 2.75, 2.67], "O61": [7.85, 5.27, 3.34], "O62": [7.35, 8.77, 10.33], "O63": [4.5, 3.1, 4.12], "O64": [3.79, 8.23, 7.06], "O65": [8.32, 9.09, 5.02], "O67": [5.41, 7.9, 1.96], "O69": [3.32, 5.53, 6.92], "O70": [5.39, 2.36, 7.1], "O71": [10.77, 9.71, 4.28], "O72": [1.91, 9.66, 10.95], "O73": [10.74, 8.99, 6.98], "O74": [8.46, 4.66, 7.42], "O75": [6.05, 7.6, 5.89], "Ta76": [8.88, 9.86, 11.13], "Ta77": [4.62, 1.72, 2.6], "Ta79": [6.38, 4.24, 3.88], "Ta81": [3.32, 9.11, 5.34], "Ta82": [2.17, 4.03, 7.51], "Ta84": [7.98, 7.79, 8.71], "Ta85": [9.71, 5.54, 3.34], "Ta87": [7.97, 0.37, 7.91], "Ta88": [3.25, 9.34, 8.77], "Ta89": [5.6, 8.98, 0.38], "Ta91": [5.02, 6.4, 6.9], "Ta93": [4.51, 6.32, 1.39], "Ta94": [6.9, 3.55, 6.94], "Ta95": [10.32, 9.17, 2.43], "Ta96": [4.33, 1.29, 8.23], "Ta98": [7.61, 0.82, 2.22], "Ta99": [10.29, 4.66, 7.0], "Ta100": [0.33, 7.89, 8.87], "Ta101": [9.93, 7.98, 5.54], "Ta103": [1.71, 6.22, 4.69], "Ta104": [6.7, 9.42, 5.82], "C106": [3.38, 3.66, 4.62]}}, {"charge": "+3", "unpaired_electrons": 1, "carriers": "on or beside the defect", "formation_energy_in_r2scan_ev": -3.39, "correction_included_in_hse06_ev": 0.81, "bonds_of_the_added_C": "O at 1.19, O at 1.29, Ta at 2.62 Å", "atoms_with_most_spin": [{"atom": "C106", "spin": 0.55}, {"atom": "O54", "spin": 0.16, "from_the_added_atom_angstrom": 1.2, "bonds": "C at 1.19, Ta at 2.41 Å"}], "unpaired_electrons_tried_in_either_method": [1], "starts": {"HSE06": 1, "r²SCAN": 18}, "largest_force_ev_per_angstrom": 0.03, "relaxed_positions_of_atoms_that_moved_over_0.15_angstrom": {"O4": [6.04, 5.0, 5.49], "O6": [4.83, 9.52, 4.94], "O9": [0.44, 3.86, 7.89], "O12": [9.87, 8.23, 9.34], "O15": [4.69, 9.2, 10.0], "O16": [3.44, 5.73, 2.98], "O17": [3.07, 0.27, 9.19], "O20": [5.94, 4.75, 7.88], "O22": [9.67, -0.08, 6.89], "O23": [10.15, 6.06, 5.39], "O25": [3.99, 7.0, 5.09], "O26": [0.99, 4.56, 5.42], "O27": [10.22, 3.66, 3.52], "O28": [6.93, 10.29, 12.37], "O29": [2.87, 4.26, 9.29], "O30": [0.23, 6.38, 7.63], "O31": [8.14, 2.25, 7.92], "O35": [7.2, 9.5, 7.85], "O36": [0.43, 6.7, 10.45], "O37": [0.36, 1.51, 3.09], "O38": [0.87, 5.91, 3.1], "O40": [1.62, 7.49, 5.0], "O42": [2.43, 9.42, 3.4], "O43": [8.7, 7.48, 7.0], "O44": [1.73, 1.99, 10.71], "O45": [2.36, 7.78, 9.21], "O48": [7.38, 6.44, 9.33], "O49": [4.58, 10.61, 7.64], "O50": [7.02, 0.2, 6.25], "O51": [6.76, 3.86, 10.29], "O52": [0.5, 8.15, 1.58], "O54": [2.23, 3.56, 3.94], "O55": [5.6, 7.01, 11.04], "O62": [7.39, 8.9, 10.45], "O64": [3.24, 8.65, 7.07], "O65": [7.98, 8.99, 5.04], "O67": [5.34, 7.88, 2.04], "O68": [4.55, 6.45, 8.54], "O69": [3.17, 5.11, 6.38], "O70": [5.61, 2.35, 7.12], "O73": [10.88, 8.76, 6.72], "O74": [8.63, 4.73, 7.48], "O75": [6.01, 7.67, 6.62], "Ta81": [3.07, 8.83, 5.24], "Ta82": [2.27, 3.89, 7.65], "Ta84": [8.12, 8.02, 8.76], "Ta85": [9.99, 5.53, 3.35], "Ta86": [0.85, 6.25, 0.99], "Ta88": [3.26, 9.45, 8.85], "Ta91": [5.0, 6.13, 6.66], "Ta92": [5.72, 5.55, 9.74], "Ta99": [10.35, 4.71, 6.92], "Ta100": [0.51, 7.71, 8.87], "Ta101": [9.65, 8.06, 5.46], "Ta103": [2.4, 5.9, 4.51], "Ta104": [6.42, 9.49, 5.96], "C106": [1.25, 3.59, 4.61]}}, {"charge": "+2", "unpaired_electrons": 0, "carriers": "on or beside the defect", "lowest_of_the_charges_tried_at_fermi_levels": "above 2.91 eV and below 3.90 eV", "formation_energy_in_r2scan_ev": -2.66, "correction_included_in_hse06_ev": 0.4, "bonds_of_the_added_C": "O at 1.24, O at 1.37, Ta at 2.30 Å", "other_minima": [{"uncorrected_energy_over_this_in_hse06_ev": 0.17, "unpaired_electrons": 0}], "unpaired_electrons_tried_in_either_method": [0, 2], "starts": {"HSE06": 3, "r²SCAN": 29}, "largest_force_ev_per_angstrom": 0.034, "relaxed_positions_of_atoms_that_moved_over_0.15_angstrom": {"O2": [2.99, 2.23, 7.44], "O6": [4.83, 9.48, 4.94], "O9": [0.38, 3.86, 7.93], "O12": [9.88, 8.27, 9.34], "O15": [4.71, 9.2, 10.01], "O16": [3.42, 5.71, 2.95], "O17": [3.09, 0.26, 9.21], "O18": [5.66, 1.63, 1.16], "O20": [5.94, 4.74, 7.92], "O22": [9.68, -0.11, 6.93], "O23": [10.14, 6.1, 5.38], "O25": [4.02, 6.94, 5.09], "O26": [0.96, 4.62, 5.53], "O27": [10.14, 3.69, 3.44], "O28": [6.95, 10.29, 12.4], "O29": [2.82, 4.26, 9.28], "O30": [0.22, 6.39, 7.67], "O31": [8.13, 2.25, 7.93], "O32": [9.29, 8.66, 0.84], "O33": [1.07, 9.73, 8.5], "O35": [7.2, 9.51, 7.88], "O36": [0.43, 6.72, 10.48], "O38": [0.84, 5.91, 3.1], "O40": [1.63, 7.43, 5.02], "O42": [2.45, 9.4, 3.4], "O43": [8.7, 7.51, 7.02], "O44": [1.74, 1.98, 10.71], "O45": [2.37, 7.77, 9.22], "O48": [7.41, 6.44, 9.35], "O49": [4.58, 10.61, 7.63], "O50": [7.03, 0.21, 6.26], "O51": [6.78, 3.87, 10.33], "O52": [0.51, 8.15, 1.6], "O54": [2.21, 3.69, 4.1], "O57": [8.05, 1.28, 0.35], "O61": [8.11, 5.48, 3.67], "O62": [7.4, 8.91, 10.47], "O64": [3.28, 8.6, 7.08], "O65": [7.96, 9.0, 5.06], "O67": [5.32, 7.89, 2.06], "O68": [4.58, 6.46, 8.59], "O69": [3.21, 5.11, 6.44], "O70": [5.6, 2.35, 7.13], "O73": [10.89, 8.75, 6.72], "O74": [8.61, 4.75, 7.45], "O75": [6.01, 7.67, 6.66], "Ta82": [2.22, 3.88, 7.63], "Ta84": [8.13, 8.04, 8.77], "Ta85": [9.97, 5.56, 3.35], "Ta86": [0.85, 6.24, 1.03], "Ta88": [3.28, 9.43, 8.85], "Ta91": [5.0, 6.13, 6.7], "Ta92": [5.75, 5.55, 9.76], "Ta97": [10.43, 2.12, 4.44], "Ta99": [10.36, 4.73, 6.93], "Ta100": [0.52, 7.71, 8.91], "Ta101": [9.65, 8.08, 5.46], "Ta103": [2.43, 5.81, 4.53], "Ta104": [6.4, 9.49, 5.98], "C106": [1.12, 3.57, 4.67]}}, {"charge": "+1", "unpaired_electrons": 1, "carriers": "on or beside the defect", "formation_energy_in_r2scan_ev": 0.51, "correction_included_in_hse06_ev": 0.12, "bonds_of_the_added_C": "O at 1.14, Ta at 2.14 Å", "atoms_with_most_spin": [{"atom": "Ta103", "spin": 0.36, "from_the_added_atom_angstrom": 2.1, "bonds": "O at 1.93, O at 1.94, O at 2.00, O at 2.00, O at 2.10, C at 2.14 Å"}, {"atom": "C106", "spin": 0.29}, {"atom": "O54", "spin": 0.13, "from_the_added_atom_angstrom": 1.1, "bonds": "C at 1.14 Å"}], "other_minima": [{"uncorrected_energy_over_this_in_hse06_ev": 0.34, "unpaired_electrons": 1}], "unpaired_electrons_tried_in_either_method": [1], "starts": {"HSE06": 2, "r²SCAN": 31}, "largest_force_ev_per_angstrom": 0.045, "relaxed_positions_of_atoms_that_moved_over_0.15_angstrom": {"O2": [2.92, 2.16, 7.57], "O4": [6.05, 4.93, 5.54], "O6": [4.81, 9.38, 4.93], "O9": [0.25, 3.91, 8.12], "O12": [9.86, 8.4, 9.37], "O16": [3.33, 5.77, 2.98], "O17": [3.12, 0.27, 9.36], "O19": [4.57, 2.39, 10.09], "O22": [9.66, -0.05, 6.93], "O23": [10.15, 6.12, 5.32], "O24": [10.36, 3.18, 5.9], "O26": [1.26, 4.95, 6.05], "O29": [2.64, 4.23, 9.39], "O30": [0.04, 6.55, 7.73], "O31": [8.16, 2.25, 7.89], "O33": [1.08, 9.8, 8.51], "O35": [7.17, 9.49, 7.86], "O36": [0.38, 6.76, 10.49], "O38": [0.73, 5.9, 3.07], "O40": [1.48, 7.59, 5.03], "O43": [8.73, 7.52, 7.02], "O45": [2.35, 7.78, 9.21], "O46": [1.79, 10.36, 5.68], "O48": [7.51, 6.45, 9.42], "O49": [4.52, 10.66, 7.69], "O50": [6.97, 0.16, 6.25], "O52": [0.49, 8.15, 1.62], "O53": [1.67, 4.63, 0.71], "O54": [2.54, 2.66, 4.96], "O56": [10.12, 5.7, 1.49], "O58": [3.1, 0.71, 3.47], "O60": [0.37, 1.02, 5.39], "O61": [8.03, 5.45, 3.63], "O62": [7.37, 8.94, 10.45], "O64": [3.22, 8.71, 7.12], "O65": [7.98, 8.96, 5.03], "O68": [4.7, 6.52, 8.67], "O69": [3.56, 4.83, 6.96], "O73": [10.86, 8.85, 6.73], "O75": [6.0, 7.65, 6.64], "Ta79": [6.7, 4.09, 3.76], "Ta82": [2.15, 3.85, 7.68], "Ta84": [8.14, 8.06, 8.77], "Ta85": [9.87, 5.55, 3.34], "Ta86": [0.78, 6.26, 1.02], "Ta88": [3.27, 9.47, 8.9], "Ta91": [5.01, 6.05, 6.76], "Ta92": [5.83, 5.58, 9.82], "Ta96": [4.55, 1.33, 8.31], "Ta99": [10.51, 4.75, 6.97], "Ta100": [0.49, 7.81, 8.95], "Ta101": [9.68, 8.07, 5.46], "Ta104": [6.4, 9.42, 5.94], "C106": [2.49, 3.73, 4.55]}}, {"charge": "0", "unpaired_electrons": 0, "carriers": "on or beside the defect", "formation_energy_in_r2scan_ev": 3.79, "bonds_of_the_added_C": "O at 1.25, Ta at 2.35, Ta at 2.37 Å", "other_minima": [{"uncorrected_energy_over_this_in_hse06_ev": 0.31, "unpaired_electrons": 0}], "unpaired_electrons_tried_in_either_method": [0, 2], "starts": {"HSE06": 3, "r²SCAN": 36}, "largest_force_ev_per_angstrom": 0.025, "relaxed_positions_of_atoms_that_moved_over_0.15_angstrom": {"O1": [5.88, 0.79, 3.38], "O2": [3.02, 1.99, 7.55], "O6": [4.8, 9.45, 4.92], "O7": [8.98, 10.74, 2.09], "O9": [0.45, 3.76, 7.94], "O11": [3.32, 2.8, 1.37], "O12": [9.88, 8.37, 9.33], "O13": [3.96, 9.88, 1.14], "O15": [4.72, 9.12, 9.97], "O16": [3.45, 5.6, 2.89], "O17": [3.16, 0.15, 9.3], "O18": [5.61, 1.83, 1.21], "O19": [4.58, 2.33, 10.01], "O20": [6.06, 4.77, 7.92], "O22": [9.64, -0.19, 6.97], "O23": [10.18, 6.13, 5.39], "O25": [4.04, 6.88, 5.06], "O26": [1.12, 4.76, 5.76], "O27": [10.14, 3.64, 3.51], "O28": [6.85, 10.31, 12.43], "O29": [2.86, 4.16, 8.99], "O30": [0.09, 6.38, 7.83], "O31": [8.19, 2.25, 7.94], "O32": [9.32, 8.7, 0.82], "O33": [1.1, 9.71, 8.5], "O35": [7.17, 9.52, 7.91], "O36": [0.35, 6.86, 10.59], "O38": [0.92, 5.77, 3.1], "O40": [1.65, 7.35, 5.02], "O41": [6.02, 5.19, 2.2], "O43": [8.67, 7.51, 7.04], "O44": [1.75, 1.98, 10.61], "O45": [2.37, 7.73, 9.24], "O48": [7.45, 6.47, 9.37], "O49": [4.61, 10.53, 7.59], "O50": [7.01, 0.23, 6.29], "O51": [6.79, 3.89, 10.34], "O52": [0.48, 8.12, 1.71], "O53": [1.63, 4.69, 0.37], "O54": [2.52, 2.67, 5.28], "O57": [7.97, 1.27, 0.37], "O58": [3.01, 0.74, 3.45], "O60": [0.34, 0.98, 5.44], "O61": [8.17, 5.52, 3.64], "O62": [7.39, 8.95, 10.51], "O63": [5.13, 3.32, 3.87], "O64": [3.22, 8.56, 7.05], "O65": [7.9, 8.99, 5.1], "O66": [10.63, -0.15, -0.16], "O68": [4.61, 6.44, 8.56], "O69": [3.43, 4.98, 6.38], "O72": [1.82, 9.8, 10.94], "O73": [10.89, 8.7, 6.72], "O75": [5.97, 7.71, 6.68], "Ta76": [8.67, 10.31, 11.33], "Ta77": [4.21, 2.04, 2.85], "Ta80": [2.84, 3.41, -0.4], "Ta82": [2.21, 3.67, 7.26], "Ta84": [8.14, 8.08, 8.79], "Ta85": [10.03, 5.52, 3.43], "Ta86": [0.86, 6.23, 1.08], "Ta88": [3.3, 9.37, 8.81], "Ta91": [5.06, 6.09, 6.67], "Ta92": [5.79, 5.57, 9.74], "Ta98": [7.43, 0.98, 2.44], "Ta99": [10.57, 4.68, 6.92], "Ta100": [0.5, 7.73, 8.98], "Ta101": [9.6, 8.08, 5.48], "Ta103": [2.49, 5.64, 4.53], "Ta104": [6.31, 9.52, 6.01], "C106": [2.8, 3.31, 4.24]}}, {"charge": "−1", "unpaired_electrons": 1, "carriers": "on or beside the defect", "formation_energy_in_r2scan_ev": 6.78, "correction_included_in_hse06_ev": -0.03, "bonds_of_the_added_C": "O at 1.28, Ta at 2.12, Ta at 2.15 Å", "atoms_with_most_spin": [{"atom": "C106", "spin": 0.41}, {"atom": "O54", "spin": 0.14, "from_the_added_atom_angstrom": 1.3, "bonds": "C at 1.28, Ta at 2.09 Å"}, {"atom": "Ta102", "spin": 0.12, "from_the_added_atom_angstrom": 2.1, "bonds": "O at 1.96, O at 2.08, O at 2.10, O at 2.10, O at 2.10, C at 2.12, O at 2.24, O at 2.59 Å"}, {"atom": "Ta77", "spin": 0.1, "from_the_added_atom_angstrom": 2.1, "bonds": "O at 1.93, O at 1.93, O at 1.94, O at 2.06, C at 2.15, O at 2.16 Å"}], "unpaired_electrons_tried_in_either_method": [1, 3], "starts": {"HSE06": 1, "r²SCAN": 49}, "largest_force_ev_per_angstrom": 0.018, "relaxed_positions_of_atoms_that_moved_over_0.15_angstrom": {"O1": [5.84, 0.64, 3.3], "O2": [3.05, 1.91, 7.46], "O3": [4.25, 4.97, -0.09], "O5": [0.59, 10.5, 2.11], "O6": [4.78, 9.55, 4.96], "O7": [8.97, 10.77, 2.09], "O9": [0.51, 3.74, 7.81], "O11": [3.4, 2.83, 1.34], "O12": [9.89, 8.33, 9.33], "O13": [4.03, 9.74, 1.06], "O15": [4.8, 9.07, 9.93], "O17": [3.18, 0.16, 9.33], "O18": [5.66, 1.69, 1.14], "O19": [4.6, 2.32, 10.01], "O20": [6.07, 4.82, 7.88], "O22": [9.65, -0.14, 6.93], "O23": [10.13, 6.1, 5.38], "O25": [3.96, 6.99, 5.08], "O26": [1.07, 4.73, 5.61], "O27": [10.11, 3.65, 3.52], "O29": [2.86, 4.01, 8.92], "O30": [0.13, 6.36, 7.8], "O32": [9.34, 8.71, 0.86], "O33": [1.08, 9.72, 8.52], "O35": [7.19, 9.53, 7.91], "O36": [0.36, 6.91, 10.6], "O37": [0.3, 1.59, 3.12], "O38": [0.87, 5.84, 3.11], "O39": [8.62, 1.08, 3.97], "O41": [5.9, 5.16, 2.19], "O42": [2.38, 9.39, 3.52], "O43": [8.66, 7.52, 7.04], "O44": [1.73, 2.0, 10.64], "O45": [2.38, 7.76, 9.29], "O46": [1.8, 10.38, 5.7], "O47": [2.69, 7.36, 1.2], "O48": [7.43, 6.47, 9.37], "O49": [4.63, 10.53, 7.61], "O50": [7.01, 0.25, 6.3], "O51": [6.77, 3.9, 10.32], "O52": [0.52, 8.21, 1.76], "O53": [1.66, 4.76, 0.39], "O54": [2.55, 2.78, 5.22], "O58": [2.91, 0.34, 2.34], "O60": [0.35, 1.04, 5.43], "O61": [8.07, 5.45, 3.56], "O62": [7.44, 8.93, 10.49], "O63": [5.0, 3.2, 3.69], "O64": [3.19, 8.61, 7.1], "O65": [7.85, 8.98, 5.11], "O66": [10.63, -0.12, -0.17], "O68": [4.57, 6.42, 8.57], "O69": [3.32, 5.1, 6.39], "O71": [10.43, 9.68, 4.42], "O72": [1.84, 9.87, 10.98], "O73": [10.89, 8.71, 6.74], "O75": [5.92, 7.73, 6.69], "Ta77": [4.19, 1.73, 2.72], "Ta79": [6.64, 4.11, 3.7], "Ta80": [2.83, 3.45, -0.38], "Ta82": [2.25, 3.6, 7.13], "Ta84": [8.15, 8.06, 8.78], "Ta85": [9.9, 5.51, 3.4], "Ta86": [0.87, 6.33, 1.11], "Ta88": [3.32, 9.38, 8.86], "Ta91": [5.01, 6.12, 6.67], "Ta92": [5.77, 5.56, 9.75], "Ta95": [10.21, 9.24, 2.5], "Ta98": [7.43, 0.95, 2.4], "Ta99": [10.54, 4.69, 6.88], "Ta100": [0.52, 7.74, 8.96], "Ta101": [9.59, 8.1, 5.46], "Ta102": [1.51, 0.25, 3.89], "Ta103": [2.3, 5.83, 4.59], "Ta104": [6.32, 9.55, 6.05], "Ta105": [2.22, 9.38, 1.53], "C106": [2.78, 1.88, 4.34]}}, {"charge": "−2", "unpaired_electrons": 0, "carriers": "on or beside the defect", "lowest_of_the_charges_tried_at_fermi_levels": "above 3.90 eV and below 4.01 eV", "formation_energy_in_r2scan_ev": 9.64, "correction_included_in_hse06_ev": -0.02, "bonds_of_the_added_C": "O at 1.51, Ta at 2.04, Ta at 2.15, Ta at 2.18 Å", "other_minima": [{"uncorrected_energy_over_this_in_hse06_ev": 0.26, "unpaired_electrons": 0}], "unpaired_electrons_tried_in_either_method": [0, 2], "starts": {"HSE06": 2, "r²SCAN": 50}, "largest_force_ev_per_angstrom": 0.018, "relaxed_positions_of_atoms_that_moved_over_0.15_angstrom": {"O1": [6.75, -0.33, 3.6], "O2": [2.8, 2.14, 7.14], "O4": [6.04, 5.16, 5.96], "O8": [0.33, 1.12, 8.45], "O9": [0.56, 4.04, 8.02], "O11": [3.25, 3.01, 1.63], "O15": [4.6, 9.22, 9.96], "O17": [2.94, 0.43, 9.42], "O18": [5.86, 1.33, 1.46], "O19": [4.62, 2.2, 10.37], "O20": [6.15, 4.41, 8.5], "O21": [6.48, 0.88, 9.36], "O22": [9.54, -0.02, 6.98], "O23": [10.11, 6.07, 5.32], "O24": [10.37, 3.22, 5.94], "O26": [1.77, 3.8, 4.17], "O27": [10.15, 3.74, 3.38], "O28": [6.97, 10.09, 12.36], "O29": [3.1, 3.53, 9.07], "O30": [-0.19, 6.6, 7.84], "O31": [8.09, 2.15, 7.69], "O33": [0.96, 9.96, 8.52], "O34": [7.57, 3.31, 5.16], "O35": [7.18, 9.43, 7.92], "O36": [0.29, 7.05, 10.51], "O38": [0.77, 5.94, 2.94], "O39": [8.87, 1.21, 3.93], "O40": [1.46, 7.63, 4.88], "O41": [5.87, 5.09, 2.22], "O42": [2.39, 9.55, 3.39], "O43": [8.65, 7.42, 6.98], "O44": [1.6, 2.05, 10.95], "O45": [2.19, 7.94, 9.05], "O49": [4.22, 10.94, 7.71], "O50": [6.76, 0.15, 6.3], "O51": [6.95, 3.76, 10.92], "O52": [0.51, 8.2, 1.62], "O53": [1.64, 4.82, 0.22], "O54": [1.18, 5.32, 6.06], "O55": [5.59, 6.97, 11.03], "O56": [10.13, 5.7, 1.43], "O58": [2.98, 1.06, 3.96], "O59": [7.67, 2.77, 2.41], "O60": [0.37, 1.08, 5.43], "O61": [8.04, 5.49, 3.52], "O62": [7.3, 8.84, 10.41], "O63": [5.26, 2.99, 3.82], "O64": [3.46, 8.64, 7.12], "O65": [8.21, 9.08, 5.03], "O68": [6.03, 6.92, 8.38], "O69": [3.59, 5.52, 7.45], "O70": [5.49, 2.47, 7.2], "O73": [10.81, 8.87, 6.83], "O74": [8.69, 4.67, 7.46], "O75": [6.02, 7.97, 5.91], "Ta77": [3.43, 2.8, 3.53], "Ta78": [6.49, 1.93, 10.99], "Ta79": [6.87, 3.96, 3.5], "Ta82": [2.36, 4.09, 7.23], "Ta83": [1.07, 0.46, 10.08], "Ta84": [7.88, 7.85, 8.66], "Ta85": [9.89, 5.61, 3.31], "Ta87": [7.82, 0.27, 7.99], "Ta88": [3.18, 9.61, 8.86], "Ta90": [11.18, 10.82, 7.11], "Ta91": [5.09, 6.53, 6.67], "Ta92": [6.32, 5.39, 10.03], "Ta96": [4.2, 1.63, 8.28], "Ta97": [10.37, 2.16, 4.37], "Ta99": [10.53, 4.77, 7.01], "Ta100": [0.28, 8.0, 8.89], "Ta101": [9.7, 8.06, 5.5], "Ta104": [6.38, 9.77, 5.23], "C106": [2.92, 3.96, 5.13]}}, {"charge": "−3", "unpaired_electrons": 1, "carriers": "on or beside the defect", "formation_energy_in_r2scan_ev": 13.34, "correction_included_in_hse06_ev": 0.11, "bonds_of_the_added_C": "Ta at 2.04, Ta at 2.18, Ta at 2.18 Å", "atoms_with_most_spin": [{"atom": "C106", "spin": 0.68}], "unpaired_electrons_tried_in_either_method": [1], "starts": {"HSE06": 1, "r²SCAN": 35}, "largest_force_ev_per_angstrom": 0.036, "relaxed_positions_of_atoms_that_moved_over_0.15_angstrom": {"O1": [6.72, -0.13, 3.84], "O2": [3.68, 2.41, 7.33], "O4": [6.0, 5.42, 5.22], "O5": [0.74, 10.62, 2.08], "O7": [9.01, 10.71, 2.09], "O9": [0.71, 3.64, 7.4], "O11": [3.08, 3.08, 1.69], "O13": [4.04, 9.83, 1.13], "O14": [8.62, 10.88, 9.55], "O15": [4.6, 8.96, 9.96], "O16": [3.42, 5.73, 3.02], "O18": [5.74, 1.42, 1.52], "O20": [6.56, 4.53, 8.13], "O21": [6.31, 0.53, 9.66], "O22": [9.63, -0.19, 7.24], "O23": [10.14, 6.25, 5.33], "O24": [9.74, 3.15, 5.93], "O25": [3.76, 6.96, 5.32], "O26": [0.32, 4.54, 4.65], "O27": [10.1, 3.53, 2.97], "O29": [2.62, 3.94, 9.18], "O30": [-0.17, 6.39, 7.85], "O31": [8.8, 2.1, 8.22], "O32": [9.32, 8.67, 0.82], "O34": [7.24, 3.25, 5.47], "O36": [0.06, 7.02, 10.5], "O37": [1.0, 1.92, 3.33], "O38": [0.89, 6.01, 2.86], "O39": [9.14, 1.23, 3.87], "O40": [1.52, 7.65, 4.79], "O42": [2.42, 9.49, 3.39], "O43": [8.54, 7.46, 6.94], "O45": [2.08, 7.63, 9.2], "O49": [5.04, 10.95, 7.12], "O50": [7.48, 0.47, 6.19], "O51": [6.87, 3.74, 10.74], "O52": [0.5, 8.27, 1.58], "O53": [1.52, 4.79, 0.31], "O54": [1.62, 5.68, 6.42], "O55": [5.7, 6.85, 11.05], "O56": [10.14, 5.74, 1.56], "O57": [7.99, 1.14, 0.45], "O58": [3.15, 0.81, 3.95], "O59": [7.46, 2.7, 2.81], "O60": [0.3, 1.04, 5.43], "O62": [7.3, 8.86, 10.41], "O64": [3.34, 8.82, 7.2], "O65": [8.07, 9.17, 5.1], "O66": [10.64, -0.19, -0.18], "O67": [5.29, 7.76, 2.01], "O68": [6.06, 6.92, 8.38], "O69": [3.99, 5.38, 7.46], "O70": [6.41, 2.07, 7.83], "O73": [10.85, 8.72, 6.8], "O74": [9.09, 4.8, 7.57], "O75": [5.97, 8.12, 6.1], "Ta77": [3.27, 2.62, 3.48], "Ta78": [6.4, 1.91, 11.06], "Ta79": [6.7, 4.08, 3.83], "Ta80": [2.86, 3.46, -0.28], "Ta82": [2.6, 4.1, 7.19], "Ta85": [10.08, 5.37, 3.44], "Ta87": [7.79, 0.47, 8.08], "Ta89": [5.55, 8.82, 0.42], "Ta91": [5.25, 6.47, 6.48], "Ta92": [6.42, 5.42, 9.84], "Ta94": [7.87, 3.42, 7.22], "Ta96": [4.71, 1.21, 8.28], "Ta97": [10.48, 2.32, 4.38], "Ta98": [7.58, 0.8, 2.53], "Ta99": [10.83, 4.76, 6.7], "Ta101": [9.61, 8.17, 5.44], "Ta104": [6.34, 10.01, 5.63], "C106": [2.74, 3.83, 5.03]}}, {"charge": "−4", "unpaired_electrons": 0, "carriers": "on or beside the defect", "lowest_of_the_charges_tried_at_fermi_levels": "above 4.01 eV", "formation_energy_in_r2scan_ev": 15.87, "correction_included_in_hse06_ev": 0.39, "bonds_of_the_added_C": "Ta at 1.99, Ta at 2.05, Ta at 2.08 Å", "unpaired_electrons_tried_in_either_method": [0], "starts": {"HSE06": 1, "r²SCAN": 32}, "largest_force_ev_per_angstrom": 0.028, "relaxed_positions_of_atoms_that_moved_over_0.15_angstrom": {"O1": [6.69, -0.11, 3.83], "O2": [3.66, 2.38, 7.3], "O4": [5.99, 5.41, 5.19], "O5": [0.73, 10.62, 2.06], "O7": [9.0, 10.73, 2.09], "O9": [0.71, 3.66, 7.38], "O11": [3.08, 3.14, 1.69], "O13": [4.03, 9.84, 1.12], "O14": [8.63, 10.87, 9.54], "O15": [4.6, 8.99, 9.94], "O16": [3.45, 5.72, 2.98], "O18": [5.75, 1.43, 1.5], "O20": [6.55, 4.51, 8.12], "O21": [6.32, 0.53, 9.64], "O22": [9.61, -0.16, 7.22], "O23": [10.12, 6.29, 5.35], "O24": [9.71, 3.12, 5.99], "O25": [3.74, 6.95, 5.29], "O26": [0.21, 4.56, 4.67], "O27": [10.05, 3.55, 2.98], "O29": [2.64, 3.91, 9.16], "O30": [-0.18, 6.4, 7.88], "O31": [8.76, 2.1, 8.26], "O32": [9.33, 8.69, 0.81], "O34": [7.26, 3.26, 5.45], "O36": [0.07, 7.04, 10.54], "O37": [0.88, 1.9, 3.28], "O38": [0.93, 5.95, 2.87], "O39": [9.1, 1.24, 3.9], "O40": [1.51, 7.66, 4.76], "O41": [5.97, 5.09, 2.24], "O42": [2.42, 9.55, 3.38], "O45": [2.09, 7.64, 9.22], "O49": [5.02, 10.92, 7.12], "O50": [7.45, 0.45, 6.18], "O51": [6.88, 3.73, 10.72], "O52": [0.51, 8.26, 1.61], "O53": [1.55, 4.82, 0.28], "O54": [1.61, 5.73, 6.41], "O55": [5.67, 6.88, 11.02], "O56": [10.16, 5.75, 1.58], "O58": [3.1, 0.9, 3.98], "O59": [7.5, 2.72, 2.76], "O60": [0.3, 1.07, 5.44], "O62": [7.3, 8.86, 10.41], "O64": [3.29, 8.81, 7.18], "O65": [8.03, 9.17, 5.08], "O66": [10.63, -0.17, -0.18], "O67": [5.31, 7.77, 2.0], "O68": [6.05, 6.91, 8.36], "O69": [3.99, 5.38, 7.46], "O70": [6.39, 2.06, 7.79], "O73": [10.83, 8.75, 6.78], "O74": [9.07, 4.82, 7.57], "O75": [5.95, 8.12, 6.1], "Ta77": [3.32, 2.71, 3.5], "Ta78": [6.41, 1.91, 11.04], "Ta80": [2.86, 3.47, -0.32], "Ta81": [2.91, 8.82, 5.27], "Ta82": [2.61, 4.1, 7.08], "Ta87": [7.77, 0.45, 8.07], "Ta89": [5.54, 8.83, 0.4], "Ta91": [5.23, 6.45, 6.45], "Ta92": [6.37, 5.41, 9.81], "Ta94": [7.87, 3.41, 7.21], "Ta97": [10.44, 2.34, 4.39], "Ta98": [7.57, 0.81, 2.53], "Ta99": [10.81, 4.77, 6.71], "Ta101": [9.59, 8.19, 5.43], "Ta104": [6.3, 9.99, 5.62], "C106": [2.74, 3.87, 5.02]}}]}